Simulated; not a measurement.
{"formula": "KBi2Cl7", "space_group": "P-1", "property": "relaxed structure and formation energy", "method": {"name": "r²SCAN+rVV10", "program": "dft"}, "notes": ["A learned potential took the relaxation's first steps, and DFT finished it. No distortion of lower symmetry was looked for, except any that an order of spins or orbitals brings, so the crystal may be unstable against one.", "The values with spin–orbit coupling rest on a further run, with no atom moved. All the others leave it out. In our tests on four compounds of Pb, formation energies lay 0.12 eV per atom below measured enthalpies on average without the coupling, and 0.03 below with it.", "The hull is built from a list of measured and predicted phases of these elements, in the same method. Most of those were relaxed by a learned potential and then loosely by DFT, which in a few left the potential's cell as it was.", "Without spin–orbit coupling, which lowers free atoms of Tl, Pb, Bi and Po, the cohesive energy is too high.", "A label such as Bi1 counts that element's sites, in the structure's order.", "The formation energy is relative to bcc K, rhombohedral Bi and Cl₂ molecules.", "Without spin–orbit coupling, the gap in r²SCAN+rVV10 of a compound of Pb, Bi or Po can be far wider than the real one, as it is in PbTe and Bi₂Te₃.", "With spin–orbit coupling a gap in r²SCAN+rVV10 is usually too narrow, so it needn't be nearer the real one than the gap without."], "caution": "Some of these results are doubtful; see the notes after them.", "structure": {"cell": {"a": 6.851, "b": 8.684, "c": 10.635, "alpha": 75.3, "beta": 72.26, "gamma": 72.84}, "sites": [["K", "2i", 0.0665, 0.1724, 0.1324], ["Bi", "2i", 0.3164, 0.6305, 0.164], ["Bi", "2i", 0.4211, 0.2529, 0.532], ["Cl", "2i", 0.091, 0.2501, 0.8021], ["Cl", "2i", 0.1721, 0.3471, 0.3639], ["Cl", "2i", 0.2561, 0.485, 0.9886], ["Cl", "2i", 0.2744, 0.8538, 0.3241], ["Cl", "2i", 0.3015, 0.9474, 0.6236], ["Cl", "2i", 0.3469, 0.8739, 0.9711], ["Cl", "2i", 0.3539, 0.5475, 0.6484]], "relaxed_in": "r²SCAN+rVV10", "before_relaxation": {"source": "a guess, made by putting other elements into another crystal's structure, and relaxing or resizing it with learned potentials", "space_group": "P-1", "cell": {"a": 7.07, "b": 8.709, "c": 10.774, "alpha": 75.84, "beta": 72.65, "gamma": 72.35}, "sites": [["K", "2i", 0.0465, 0.1795, 0.1357], ["Bi", "2i", 0.3145, 0.6329, 0.1617], ["Bi", "2i", 0.4279, 0.2544, 0.5288], ["Cl", "2i", 0.0809, 0.2616, 0.7941], ["Cl", "2i", 0.1932, 0.3453, 0.3602], ["Cl", "2i", 0.2622, 0.4761, 0.9912], ["Cl", "2i", 0.2886, 0.8567, 0.3151], ["Cl", "2i", 0.2988, 0.9542, 0.6162], ["Cl", "2i", 0.3214, 0.8766, 0.9739], ["Cl", "2i", 0.3489, 0.5535, 0.6443]]}}, "values": {"formation_energy_eV_per_atom": -1.471, "energy_above_hull_meV_per_atom": 1, "cohesive_energy_eV_per_atom": 2.99, "band_gap_eV": 3.77, "gap_is_direct": false, "least_direct_gap_eV": 3.89, "density_g_per_cm3": 4.13, "volume_Å3_per_atom": 28.32, "magnetic_order": "none", "formation_energy_with_spin_orbit_eV_per_atom": -1.385, "band_gap_with_spin_orbit_eV": 3.03, "least_direct_gap_with_spin_orbit_eV": 3.11, "dimensions_of_bonding": 3, "is_polar": false, "nearest_neighbours_Å": {"Bi–Cl": 2.55, "K–Cl": 3.19}, "neighbours": {"K": "10 Cl at 3.19 to 3.78 Å [1 more Cl at 3.96 Å]", "Bi1": "7 Cl at 2.55 to 3.25 Å", "Bi2": "7 Cl at 2.64 to 3.07 Å [distorted BiCl₇ pentagonal bipyramid]", "Cl1 and Cl2": "2 Bi (1 at 2.62 to 2.66 and 1 at 3.01 to 3.07 Å) and 1 K at 3.37 to 3.54 Å", "Cl3": "2 Bi at 2.69 and 2.90 Å and 2 K at 3.19 and 3.36 Å", "Cl4 and Cl5": "2 Bi at 2.64 to 2.85 Å (106 to 111° apart) and 1 K at 3.22 to 3.23 Å", "Cl6": "1 Bi at 2.55 Å and 3 K (1 at 3.26, 1 at 3.49 and 1 at 3.76 Å)", "Cl7": "3 Bi (1 at 2.67, 1 at 2.98 and 1 at 3.25 Å) and 1 K at 3.78 Å"}, "lowest_mixture_of_other_formulas": [{"formula": "BiCl3", "space_group": "Cmc2_1", "share_of_atoms": 0.6, "formation_energy_eV_per_atom": -1.23, "structure_is_from": "our own calculations"}, {"formula": "K2BiCl5", "space_group": "Pnma", "share_of_atoms": 0.4, "formation_energy_eV_per_atom": -1.835, "structure_is_from": "Alexandria"}], "energy_above_that_mixture_meV_per_atom": 1}, "notes_on_the_results": {"notes": ["Through its 7 Cl, Bi1 shares edges with 3 Bi, and a corner with 1 Bi. Through its 7 Cl, Bi2 shares edges with 4 Bi, and a corner with 1 Bi. That count leaves out K.", "Learned potentials relaxed some other structures of this formula and put them higher, and DFT didn't calculate them, so one may still be lower.", "No moments survive from a start with parallel spins.", "The band gap is indirect, from a point near k = (0.15, 0.51, 0.54) to the zone-boundary point k = (0.5, 0, 0). The least direct gap lies at the zone-boundary point k = (0.5, 0, 0). Here k is in the reciprocal axes of the conventional cell."], "on_the_method": {"known_error": "On compounds with a large volume per atom in our tests, it missed measured formation enthalpies by 0.06 eV per atom and volumes by 1.7% on average. Its competing phases and elements may have used any of our builds. Put on one zero, their energies agreed within 0.13 meV per atom in nine of ten, but about one magnetic run in fifty ended in another state."}}, "run_times": {"relaxation_and_ground_state": ["The learned potential PET-MAD, first guess at the structure, which DFT may not use (20 atoms): 12 s on 4 vCPUs (AMD EPYC).", "r²SCAN+rVV10 single point, 2 runs (20 atoms): 11 s (18 k-points, spin-polarised) and 14 s (72 k-points) on 16 vCPUs (Intel Xeon).", "r²SCAN+rVV10 single point (20 atoms, 12 k-points): 13 s on 4 vCPUs (Intel Xeon).", "r²SCAN+rVV10 relaxation (20 atoms, 18 k-points, 7 steps): 17 s on 16 vCPUs (Intel Xeon).", "r²SCAN+rVV10 single point with band energies, 3 runs (20 atoms, 18 k-points): from 10 s (bands at 15 k-points) to 16 s (bands at 95 k-points) on 16 vCPUs (Intel Xeon), summing to 38 s.", "r²SCAN+rVV10+SOC single point with band energies, 2 runs (20 atoms, 12 k-points): 23 s (bands at 15 k-points) and 29 s (with a search for the band edges over many further k-points) on 16 vCPUs (Intel Xeon).", "Together these used 37 vCPU-minutes."]}}